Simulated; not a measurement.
{"formula": "Sr2Co2O5", "space_group": "Cc", "property": "surface energy and band edges", "of": {"face": "(1 1 0)", "terminations": ["SrO, with O at 0.74 Å, O at 0.92 Å and CoO at 1.13 Å beneath it as cut", "Co, with SrO at 0.51 Å, O at 1.26 Å and O at 1.40 Å beneath it as cut"]}, "method": {"name": "r²SCAN on a slab, with HSE06 for the band edges that are marked so", "program": "dft"}, "notes": ["The cut breaks 17.6 Sr–O (2.52 to 2.68 Å) and 6.6 Co–O (1.84 to 2.39 Å) bonds per nm², for the two new faces together.", "The slab's two sides differ, so its energy and stress are their means, and any pair of numbers is in the order of the terminations.", "The slab is bare and stoichiometric. A learned potential (PET-OMat) chose its cut and starting positions, from which r²SCAN relaxed it, with its middle held.", "The remaining notes are on the crystal's structure and ground state.", "A real form can lie above another if it is made at high pressure or temperature. DFT can also misrank two forms, as r²SCAN puts rutile above anatase, and hcp Co above bcc.", "r²SCAN can choose the wrong magnetic order, or give one to a crystal that really has none."], "caution": "Some of these results are doubtful; see the notes after them.", "values": {"mean_surface_energy_J_per_m2": null, "ionisation_energy_eV": null, "electron_affinity_eV": null}, "structure": {"cell": {"a": 16.632, "b": 5.581, "c": 5.452, "beta": 108.83}, "sites": [["Sr", "4a", 0, 0.2387, 0], ["Sr", "4a", 0.2233, 0.259, 0.2214], ["Co", "4a", 0.1176, 0.2525, 0.6209], ["Co", "4a", 0.3606, 0.1919, 0.8297], ["O", "4a", 0.1053, 0.482, 0.369], ["O", "4a", 0.1184, 0.0133, 0.8527], ["O", "4a", 0.2507, 0.2918, 0.7627], ["O", "4a", 0.3604, 0.111, 0.491], ["O", "4a", 0.4668, 0.298, 0.9841]], "relaxed_in": "r²SCAN", "starting_structure": "a measured one from the Crystallography Open Database", "slab": {"atoms": 54, "thickness_A": 15.8, "surface_cell": {"a": 5.45, "b": 8.77, "gamma": 72.2}}}, "ground_state": {"method": "r²SCAN", "program": "dft", "energy_above_hull_meV_per_atom": 33, "magnetic_order": "antiferromagnetic"}, "notes_on_the_results": {"notes": ["The slab, or the cell that it's set against, may not have kept the crystal's state of spins and orbitals, since the slab has under a quarter of that cell's gap. So its figures are unreliable, and none is given as a value.", "In r²SCAN+U (U = 2.3 eV on Co) the crystal is a metal. Here it's relaxed and cut without the U, which our slabs keep only for closed shells, or for magnets with a clear gap. The slab's d or f electrons may still have settled in other orbitals than the crystal's, which isn't checked directly.", "The remaining notes are on the crystal's structure and ground state.", "The crystal's relaxation began in space group Ima2 with 18 atoms in the primitive cell, and didn't keep that symmetry.", "Another structure of this formula, one from the Materials Project in space group Cc too but with its atoms arranged differently, lies 7 meV per atom below the crystal.", "Without a U, the gap in r²SCAN of a compound with moments on an open d shell can be several times too narrow."], "on_the_method": {"known_error": "None applies, since it gives no value."}}, "run_times": {"this_property": ["The learned potential PET-OMat, first guess at the structure, which DFT may not use (18 atoms): 9 s on 4 vCPUs (Intel Xeon).", "The learned potential PET-OMat, screening and relaxations of candidate slabs, 3 runs (at most 96 atoms): from 2.0 min (1 face) to 6.0 min (14 faces) on 16 vCPUs (AMD EPYC), summing to 11 min.", "r²SCAN relaxation in a fixed cell, 10 runs (spin-polarised, cell with vacuum): from 2.4 min (36 atoms, 20 k-points, 7 steps) to 20 min (54 atoms, 49 k-points, 14 steps) on 16 vCPUs (AMD EPYC), summing to 69 min.", "r²SCAN single point, 24 runs (spin-polarised): from 41 s (18 atoms, 156 k-points) to 17 min (54 atoms, 70 k-points, cell with vacuum) on 16 vCPUs, summing to 2.3 h.", "r²SCAN single point (108 atoms, 35 k-points, spin-polarised, cell with vacuum): 22 min on 32 vCPUs (AMD EPYC).", "r²SCAN single point with band energies, 3 runs (spin-polarised): from 24 s (18 atoms, 72 k-points, bands at 1 k-point) to 12 min (108 atoms, 12 k-points, bands at 17 k-points, cell with vacuum) on 16 vCPUs (AMD EPYC), summing to 23 min.", "r²SCAN single point with band energies (18 atoms, 32 k-points, bands at 1 k-point, spin-polarised): 39 s on 4 vCPUs (AMD EPYC).", "HSE06 single point with band energies (18 atoms, 32 k-points, bands at 4 k-points, spin-polarised): 2.5 min on 16 vCPUs (AMD EPYC).", "HSE06 single point, with its SCF unconverged, 3 runs (72 atoms, spin-polarised, cell with vacuum): from 15 min to 28 min (both of those: 4 k-points) on 32 vCPUs (AMD EPYC), summing to 60 min.", "HSE06 single point, with its SCF unconverged, 2 runs (36 atoms, spin-polarised, cell with vacuum): 5.3 min (12 k-points) and 6.3 min (16 k-points) on 16 vCPUs (AMD EPYC).", "HSE06 single point (72 atoms, 6 k-points, spin-polarised, cell with vacuum): 2.6 h on 32 vCPUs (AMD EPYC).", "HSE06 single point, 2 runs (36 atoms, spin-polarised, cell with vacuum): 4.3 h (16 k-points) and 4.5 h (12 k-points) on 16 vCPUs (AMD EPYC).", "Together these used 334 vCPU-hours.", "These runs were for 4 cuts of its faces together."]}}